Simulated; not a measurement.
{"formula": "HfZr2Pt4Sb4", "space_group": "I-42m", "property": "phonon spectrum", "method": {"name": "harmonic phonons by finite displacements in r²SCAN", "program": "The DFT code for the forces and phonopy 4.13 for the interpolation, with our own scripts for the force constants and sums", "known_error": "In our tests of r²SCAN on insulators without moments, the highest optical frequency at Γ, without any longitudinal shift, was typically 1.3% from the measured one (91 crystals) and the entropy at 298 K 1.2% (62), with nine in ten within about 6 and 4%, but one soft polar mode was 30% too low."}, "notes": ["The force constants are from frozen waves at 4 distinct wavevectors, on a superlattice that is at least 12 Å across.", "The LO–TO splitting is from Born charges and ε∞ found by perturbation theory with r²SCAN.", "The sums over the modes are given whether or not the crystal survives to each temperature, and leave out anharmonicity and thermal expansion.", "An instability between the calculated wavevectors could be missed, as could a weak one to a uniform strain.", "The Debye temperature is that of a Debye spectrum with the same mean frequency, and can lie far from the usual one, which rests on the sound waves.", "The dispersion's lines are in the reciprocal axes of the conventional cell, and run from Γ up to the wave that doubles the primitive cell. A point with * is interpolated, which is least sure for the lowest branches, and can make a real mode imaginary. At ζ = 0 the longitudinal modes have their shift for that direction.", "Wavevectors q are in the reciprocal axes of the conventional cell.", "The values leave out spin–orbit coupling.", "The remaining notes are on the crystal's structure and ground state.", "With spin–orbit coupling a gap in r²SCAN is usually too narrow, so it needn't be nearer the real one than the gap without."], "caution": "The crystal's structure or ground state is in some doubt; see the notes after the results.", "values": {"has_imaginary_modes": false, "highest_frequency_cm-1": 231, "optical_frequencies_at_gamma_cm-1": [92, 92, 94, 94, 103, 104, 111, 113, 113, 114, 121, 130, 130, 133, 138, 138, 156, 157, 167, 167, 170, 174, 181, 181, 205, 213, 213, 221, 231, 231], "frequencies_at_zone_boundary_cm-1": {"q = (1/2, 0, 1/2)": [52, 61, 67, 72, 79, 88, 93, 99, 100, 109, 111, 116, 118, 119, 127, 136, 141, 150, 156, 157, 161, 162, 164, 172, 177, 179, 181, 209, 211, 216, 216, 225, 226], "q = (0, 0, 1)": [53, 53, 64, 64, 87, 93, 96, 96, 96, 96, 113, 113, 129, 132, 134, 136, 136, 136, 143, 143, 145, 162, 162, 162, 182, 182, 186, 208, 213, 213, 226, 230, 230], "q = (1/2, 1/2, 0)": [59, 63, 70, 72, 76, 76, 80, 89, 104, 114, 116, 119, 122, 128, 135, 142, 151, 152, 157, 161, 162, 165, 171, 175, 176, 182, 184, 197, 199, 212, 220, 222, 224]}, "dispersion_cm-1": {"(ζ, 0, 0)": {"ζ = 0": [0, 0, 0, 92, 92, 94, 94, 103, 104, 111, 113, 113, 114, 121, 130, 130, 133, 138, 138, 156, 157, 167, 170, 171, 174, 181, 187, 205, 213, 216, 221, 231, 231], "ζ = 1/2*": [56, 59, 64, 72, 82, 87, 91, 95, 105, 108, 110, 114, 115, 123, 128, 136, 137, 152, 155, 157, 161, 163, 169, 174, 178, 179, 182, 206, 210, 211, 220, 225, 227], "ζ = 1": [53, 53, 64, 64, 87, 93, 96, 96, 96, 96, 113, 113, 129, 132, 134, 136, 136, 136, 143, 143, 145, 162, 162, 162, 182, 182, 186, 208, 213, 213, 226, 230, 230]}, "(ζ, ζ, 0)": {"ζ = 0": [0, 0, 0, 92, 92, 94, 94, 103, 104, 111, 113, 113, 114, 121, 130, 130, 133, 138, 138, 156, 157, 167, 170, 171, 174, 181, 187, 205, 213, 216, 221, 231, 231], "ζ = 1/4*": [37, 42, 71, 78, 80, 83, 92, 98, 103, 108, 115, 115, 118, 123, 125, 137, 141, 150, 151, 156, 164, 165, 168, 174, 174, 179, 184, 205, 206, 217, 220, 224, 227], "ζ = 1/2": [59, 63, 70, 72, 76, 76, 80, 89, 104, 114, 116, 119, 122, 128, 135, 142, 151, 152, 157, 161, 162, 165, 171, 175, 176, 182, 184, 197, 199, 212, 220, 222, 224]}, "(0, 0, ζ)": {"ζ = 0": [0, 0, 0, 92, 92, 94, 94, 103, 104, 111, 113, 113, 114, 121, 130, 130, 133, 138, 138, 156, 158, 167, 167, 174, 180, 181, 181, 205, 213, 213, 224, 231, 231], "ζ = 1/2*": [30, 30, 53, 81, 81, 95, 95, 98, 98, 112, 112, 112, 119, 126, 133, 135, 135, 139, 139, 150, 154, 161, 165, 165, 182, 182, 182, 213, 213, 217, 218, 231, 231], "ζ = 1": [53, 53, 64, 64, 87, 93, 96, 96, 96, 96, 113, 113, 129, 132, 134, 136, 136, 136, 143, 143, 145, 162, 162, 162, 182, 182, 186, 208, 213, 213, 226, 230, 230]}}, "density_of_states": {"bin_width_cm-1": 20, "percent_of_modes": [0, 1, 4, 9, 11, 13, 11, 12, 15, 5, 10, 8]}, "mean_frequency_cm-1": 141, "mean_frequency_by_element_cm-1": {"Hf": 137, "Zr": 190, "Pt": 115, "Sb": 142}, "debye_temperature_of_the_mean_frequency_K": 270, "widest_gap_cm-1": 10, "branch_groups": [{"branches": 27, "range_cm-1": [0, 187], "kinetic_energy_percent": {"Pt": 42, "Sb": 40, "Hf": 11}}, {"branches": 6, "range_cm-1": [197, 231], "kinetic_energy_percent": {"Zr": 71, "Sb": 18}}], "zero_point_energy_meV_per_atom": 26.2, "vibrational_free_energy_meV_per_atom": {"50 K": 26, "100 K": 21, "200 K": -1, "298 K": -34, "600 K": -180, "1000 K": -433}, "vibrational_entropy_J_per_K_mol_atoms": {"50 K": 4.2, "100 K": 13.5, "200 K": 27.8, "298 K": 37.1, "600 K": 54.2, "1000 K": 66.8}, "isochoric_heat_capacity_J_per_K_mol_atoms": {"50 K": 8.7, "100 K": 17.7, "200 K": 22.7, "298 K": 23.9, "600 K": 24.7, "1000 K": 24.8}, "isochoric_specific_heat_at_298_K_J_per_g_K": 0.161, "mean_on_site_force_constant_N_per_m": {"Hf": 217, "Zr": 206, "Pt": 174, "Sb": 158}, "rms_displacement_along_one_axis_at_298_K_Å": {"Hf": 0.065, "Zr": 0.065, "Pt": 0.07, "Sb": 0.071}, "rms_displacement_along_one_axis_at_0_K_Å": {"Hf": 0.029, "Zr": 0.033, "Pt": 0.03, "Sb": 0.033}, "rms_displacement_by_axis_at_298_K_Å": {"Hf": {"c": 0.065, "perpendicular to c": 0.065}, "Zr": {"c": 0.066, "perpendicular to c": 0.065}, "Pt": {"c": 0.071, "perpendicular to c": 0.07}, "Sb": {"c": 0.071, "perpendicular to c": 0.072}}}, "structure": {"cell": {"a": 6.37, "c": 12.532}, "sites": [["Hf", "2a", 0, 0, 0], ["Zr", "4d", 0, 0.5, 0.25], ["Pt", "8i", 0.2342, 0.2342, 0.1298], ["Sb", "4c", 0, 0.5, 0], ["Sb", "4e", 0, 0, 0.2661]], "relaxed_in": "r²SCAN", "starting_structure": "a calculated one from the Open Quantum Materials Database"}, "ground_state": {"method": "r²SCAN", "program": "dft", "energy_above_hull_meV_per_atom": 0, "magnetic_order": "none"}, "notes_on_the_results": {"notes": ["The optical frequencies at Γ are without the shift of the longitudinal modes, which takes none above the highest.", "The zone's boundary is listed only where a wave doubles the cell. The softest mode there has 50% of its kinetic energy on Pt, 28% on Sb and 15% on Hf.", "The remaining notes are on the crystal's structure and ground state.", "Without spin–orbit coupling, a narrow gap in r²SCAN of a compound of Sb, Te, Hg or Tl can be too wide as well as too narrow."]}, "run_times": {"this_property": ["r²SCAN single point (11 atoms, 128 k-points): 19 s on 4 vCPUs (AMD EPYC).", "r²SCAN single point, 45 runs: from 13 s (11 atoms, 128 k-points) to 43 s (22 atoms, 64 k-points) on 16 vCPUs (AMD EPYC), summing to 23 min.", "r²SCAN DFPT permittivity and Born charges with their ground state (11 atoms, 75 k-points, further k-points of its own for the field's response): 39 s on 16 vCPUs (AMD EPYC).", "phonopy, phonon spectrum and thermal properties from given force constants (11 atoms): 3 s on 4 vCPUs (AMD EPYC).", "phonopy, phonon density of states from given force constants (11 atoms): 2 s on 4 vCPUs (AMD EPYC).", "phonopy, phonon dispersion from given force constants (11 atoms): 2 s on 4 vCPUs (AMD EPYC).", "Together these used 6.2 vCPU-hours."]}}